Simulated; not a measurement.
{"formula": "Zr2InN", "space_group": "P6_3/mmc", "property": "plasma frequency and Fermi velocity", "method": {"name": "r²SCAN", "program": "The DFT code and BoltzTraP2 26.3.1", "known_error": "In our tests on 28 metals, its plasma frequencies missed the measured ones by 13% in the median and were mostly too high, most of all in the magnets Fe and FeSn, at 1.7 and 2.6 times the measured."}, "notes": ["BoltzTraP2 interpolated the bands from 1960 irreducible k-points. The sums over the Fermi surface are at 300 K, without spin–orbit coupling. The plasma frequency is Drude's, unscreened. All electrons are taken to have one mean free path λ, which isn't calculated. Correlations that make electrons heavier are left out."], "caution": "Some of these results are doubtful; see the notes after them.", "structure": {"cell": {"a": 3.29, "c": 14.915}, "sites": [["Zr", "4f", "1/3", "2/3", 0.5839], ["In", "2c", "1/3", "2/3", 0.25], ["N", "2a", 0, 0, 0]], "relaxed_in": "r²SCAN", "starting_structure": "a calculated one from the Materials Project"}, "values": {"plasma_frequency_eV": 3.65, "rms_fermi_velocity_1e5_m_per_s": 4.68, "resistivity_times_mean_free_path_1e-16_ohm_m2": 18.7, "lowest_plasma_frequency_eV": 3.36, "highest_plasma_frequency_eV": 3.78, "resistivity_times_mean_free_path_along_best_axis_1e-16_ohm_m2": 18.2, "resistivity_times_mean_free_path_along_worst_axis_1e-16_ohm_m2": 18.9}, "ground_state": {"method": "r²SCAN", "program": "dft", "energy_above_hull_meV_per_atom": 0, "magnetic_order": "none"}, "notes_on_the_results": {"notes": ["The plasma frequency is 3.78 eV in the ab plane and 3.36 along c, with a root mean square of 3.65.", "The resistivity times λ is 18.9 × 10⁻¹⁶ Ω m² in the ab plane and 18.2 along c, with a harmonic mean of 18.7.", "These figures aren't quite converged: between the two densest k-meshes that were used, the lowest, the middle and the highest plasma frequency differ by 0.17, 0.03 and 0.03 eV, and their root mean square by 2%.", "A check of the slopes at some points suggests that the interpolation makes the plasma frequency about 3% too low."]}, "run_times": {"this_property": ["r²SCAN single point with band energies, 2 runs (8 atoms, 432 k-points): 9 s (bands at 132 k-points) and 14 s (bands at 72 k-points) on 4 vCPUs.", "r²SCAN single point with band energies, 7 runs (8 atoms, 432 k-points): from 6 s (bands at 320 k-points) to 64 s (bands at 1,960 k-points) on 16 vCPUs, summing to 1.8 min.", "BoltzTraP2, band interpolation and Boltzmann transport, 5 runs (8 atoms, 7 bands): from 7 s (72 irreducible k-points) to 52 s (1,960 irreducible k-points) on 4 vCPUs (AMD EPYC), summing to 86 s.", "Together these used 35 vCPU-minutes."]}}